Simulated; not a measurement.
{"formula": "CeO2", "space_group": "Fm-3m", "property": "the elastic constants, and the bulk, shear and Young's moduli", "method": {"name": "small strains, starting from the crystal as relaxed in revPBE", "program": "our DFT code", "run_in": "revPBE", "as_run": ["Our DFT code strained the relaxed crystal, in revPBE."], "in_general": "The cell is strained slightly along each independent direction, its atoms are relaxed, and the elastic constants are read from the stresses, in the ground state's own method and magnetic order. The moduli are Hill's means for a dense polycrystal at 0 K. They say how a perfect crystal gives at first, and nothing of when it yields or breaks. Our DFT code, VASP or ABINIT gives the forces and stresses, and our own scripts fit the constants to them. Outside our DFT code they also relax the atoms, and they correct VASP's stress for its cutoff."}, "notes": ["Our DFT code strained the relaxed crystal, in revPBE."], "values": {"bulk_modulus_in_GPa": 164, "shear_modulus_in_GPa": 65, "Young's_modulus_in_GPa": 171}, "structure": {"cell": {"a": 5.494}, "sites": [["Ce", "4a", 0, 0, 0], ["O", "8c", 0.25, 0.25, 0.25]], "relaxed_in": "revPBE", "starting_structure": "a measured one from the Crystallography Open Database"}, "notes_on_the_results": {"notes": ["Elastic constants in GPa (atoms relaxed under strains of about 1%): C₁₁ = 319, C₁₂ = 86.4, C₄₄ = 42.5.", "A polycrystal, by Hill's mean: bulk modulus 164 GPa, shear modulus 64.6 GPa, Young's modulus 171 GPa, Poisson's ratio 0.33."]}, "run_times": {"this_calculation": ["Our DFT code, revPBE relaxation in a fixed cell for the elastic constants, 2 runs (3 atoms, 432 k-points): 4 s (3 steps) and 8 s (1 step) on 4 vCPUs (Intel Xeon)."]}}